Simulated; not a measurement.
{"series": "On β-Si₃N₄(0001) with 6.0 F and 6.0 NH per nm², M(CH₃)₃ hands one CH₃ to one Si atom, and leaves with one of the surface's halogen atoms", "what_changes": "the central atom M", "about": "These values are gathered from the members' own records, and the series may have further members that aren't given here. A pair of members is compared in the methods that have both. The methods disagree on it if two put it in opposite orders, each by more than any stated margin, and it's otherwise too close to tell if one is within that margin. Signs are counted likewise. A percentage is null where the mean size is within the margin. Agreement between methods doesn't show that they're right.", "quantities": [{"quantity": "the barrier from the lowest earlier minimum on the surface to the saddle, in eV", "methods_and_checks": ["A model of a step in thermal atomic layer etching. Materials and reagents are varied systematically, so this pair needn't be a known or workable etch. A star marks what is bound to the surface. Each gas is the one written molecule, though some would condense or form dimers, as those of Al and Ga do strongly. Plane-wave PAW DFT on slabs in the DFT code, with no zero-point terms. A learned potential proposed the structures, r²SCAN+rVV10 converged them, and any other method is a single point on those. This sort missed our check against the temperatures at which chlorosilanes begin to exchange Cl for F on fluoride powders, which tests only an order. Over 14 cases, the path's highest point over the free reagent in r²SCAN+rVV10 put 16 of 22 like pairs (73%) in the measured order, where the mark was 75% and chance gives 50%. No other reagent or sort of surface was tested. Si(CH₃)₄, which doesn't react, lay above SiCl₄ on 5 of the 5 fluorides that have both values, where the mark was 5 of 6. No single step's measured barrier was found. RPBE has no dispersion term, so can put a state that dispersion binds, as it does a large adsorbed molecule, far too high. The methods' agreement is therefore also counted without it. A value “on a cluster” is a hybrid's on the slab, corrected to the named method on a cluster that is cut from it, and so isn't independent of that hybrid's. A search with twice the effort and another seed led DFT to a highest saddle or a product over 0.1 eV lower in 8 of 28 repeated cases (by up to 1.19 eV), and to another sort of outcome in 3. On bare oxides alone, it found a lower one in 4 of 7. "], "members": [{"member": "Al", "note": "F* + Al(CH₃)₃ → CH₃* + AlF(CH₃)₂. Al goes to a terminal F of the same Si atom. The Al–F bond is already made at the path's start, and its forming may have a barrier. Its own record lists a doubt.", "r²SCAN+rVV10": 1.46, "CCSD(T) on a cluster": 1.53, "HSE06-D3(BJ)": 1.5, "rev-vdW-DF2": 1.42, "RPBE": 1.81, "ωB97M-V": 1.49}, {"member": "In", "note": "F* + In(CH₃)₃ → CH₃* + InF(CH₃)₂. In goes to a terminal F of the same Si atom. The In–F bond is already made at the path's start, and its forming may have a barrier. Its own record lists a doubt.", "r²SCAN+rVV10": 1.76, "CCSD(T) on a cluster": 1.88, "HSE06-D3(BJ)": 1.87, "rev-vdW-DF2": 1.76, "RPBE": 2.25, "ωB97M-V": 1.83}], "agreement": {"margin": 0.03, "all methods but CCSD(T) on a cluster and RPBE": {"on_each_member's_sign": {"agree": 2, "disagree": 0}, "on_each_pair's_order": {"agree": 1, "disagree": 0}}, "all methods": {"on_each_member's_sign": {"agree": 2, "disagree": 0}, "on_each_pair's_order": {"agree": 1, "disagree": 0}}, "HSE06-D3(BJ) against r²SCAN+rVV10": {"on_each_member's_sign": {"agree": 2, "disagree": 0}, "on_each_pair's_order": {"agree": 1, "disagree": 0}, "mean_difference": 0.075, "mean_absolute_difference_as_percent_of_the_mean_size": 4.7, "mean_absolute_difference_in_changes_between_members_as_percent_of_their_mean_size": 23.3}, "rev-vdW-DF2 against r²SCAN+rVV10": {"on_each_member's_sign": {"agree": 2, "disagree": 0}, "on_each_pair's_order": {"agree": 1, "disagree": 0}, "mean_difference": -0.02, "mean_absolute_difference_as_percent_of_the_mean_size": 1.2, "mean_absolute_difference_in_changes_between_members_as_percent_of_their_mean_size": 13.3}, "ωB97M-V against r²SCAN+rVV10": {"on_each_member's_sign": {"agree": 2, "disagree": 0}, "on_each_pair's_order": {"agree": 1, "disagree": 0}, "mean_difference": 0.05, "mean_absolute_difference_as_percent_of_the_mean_size": 3.1, "mean_absolute_difference_in_changes_between_members_as_percent_of_their_mean_size": 13.3}, "CCSD(T) on a cluster against r²SCAN+rVV10": {"on_each_member's_sign": {"agree": 2, "disagree": 0}, "on_each_pair's_order": {"agree": 1, "disagree": 0}, "mean_difference": 0.095, "mean_absolute_difference_as_percent_of_the_mean_size": 5.9, "mean_absolute_difference_in_changes_between_members_as_percent_of_their_mean_size": 16.7}, "RPBE against r²SCAN+rVV10": {"on_each_member's_sign": {"agree": 2, "disagree": 0}, "on_each_pair's_order": {"agree": 1, "disagree": 0}, "mean_difference": 0.42, "mean_absolute_difference_as_percent_of_the_mean_size": 26.1, "mean_absolute_difference_in_changes_between_members_as_percent_of_their_mean_size": 46.7}}}, {"quantity": "the largest rise on the whole way from the reactants to the products, any desorption included, in eV", "methods_and_checks": ["A model of a step in thermal atomic layer etching. Materials and reagents are varied systematically, so this pair needn't be a known or workable etch. A star marks what is bound to the surface. Each gas is the one written molecule, though some would condense or form dimers, as those of Al and Ga do strongly. Plane-wave PAW DFT on slabs in the DFT code, with no zero-point terms. A learned potential proposed the structures, r²SCAN+rVV10 converged them, and any other method is a single point on those. This sort missed our check against the temperatures at which chlorosilanes begin to exchange Cl for F on fluoride powders, which tests only an order. Over 14 cases, the path's highest point over the free reagent in r²SCAN+rVV10 put 16 of 22 like pairs (73%) in the measured order, where the mark was 75% and chance gives 50%. No other reagent or sort of surface was tested. Si(CH₃)₄, which doesn't react, lay above SiCl₄ on 5 of the 5 fluorides that have both values, where the mark was 5 of 6. No single step's measured barrier was found. RPBE has no dispersion term, so can put a state that dispersion binds, as it does a large adsorbed molecule, far too high. The methods' agreement is therefore also counted without it. A value “on a cluster” is a hybrid's on the slab, corrected to the named method on a cluster that is cut from it, and so isn't independent of that hybrid's. A search with twice the effort and another seed led DFT to a highest saddle or a product over 0.1 eV lower in 8 of 28 repeated cases (by up to 1.19 eV), and to another sort of outcome in 3. On bare oxides alone, it found a lower one in 4 of 7. "], "members": [{"member": "Al", "note": "F* + Al(CH₃)₃ → CH₃* + AlF(CH₃)₂. Al goes to a terminal F of the same Si atom. The Al–F bond is already made at the path's start, and its forming may have a barrier. Its own record lists a doubt.", "r²SCAN+rVV10": 1.46, "CCSD(T) on a cluster": 1.53, "HSE06-D3(BJ)": 1.5, "rev-vdW-DF2": 1.42, "RPBE": 1.99, "ωB97M-V": 1.49}, {"member": "In", "note": "F* + In(CH₃)₃ → CH₃* + InF(CH₃)₂. In goes to a terminal F of the same Si atom. The In–F bond is already made at the path's start, and its forming may have a barrier. Its own record lists a doubt.", "r²SCAN+rVV10": 1.76, "CCSD(T) on a cluster": 1.88, "HSE06-D3(BJ)": 1.87, "rev-vdW-DF2": 1.76, "RPBE": 2.45, "ωB97M-V": 1.83}], "agreement": {"margin": 0.03, "all methods but CCSD(T) on a cluster and RPBE": {"on_each_member's_sign": {"agree": 2, "disagree": 0}, "on_each_pair's_order": {"agree": 1, "disagree": 0}}, "all methods": {"on_each_member's_sign": {"agree": 2, "disagree": 0}, "on_each_pair's_order": {"agree": 1, "disagree": 0}}, "HSE06-D3(BJ) against r²SCAN+rVV10": {"on_each_member's_sign": {"agree": 2, "disagree": 0}, "on_each_pair's_order": {"agree": 1, "disagree": 0}, "mean_difference": 0.075, "mean_absolute_difference_as_percent_of_the_mean_size": 4.7, "mean_absolute_difference_in_changes_between_members_as_percent_of_their_mean_size": 23.3}, "rev-vdW-DF2 against r²SCAN+rVV10": {"on_each_member's_sign": {"agree": 2, "disagree": 0}, "on_each_pair's_order": {"agree": 1, "disagree": 0}, "mean_difference": -0.02, "mean_absolute_difference_as_percent_of_the_mean_size": 1.2, "mean_absolute_difference_in_changes_between_members_as_percent_of_their_mean_size": 13.3}, "ωB97M-V against r²SCAN+rVV10": {"on_each_member's_sign": {"agree": 2, "disagree": 0}, "on_each_pair's_order": {"agree": 1, "disagree": 0}, "mean_difference": 0.05, "mean_absolute_difference_as_percent_of_the_mean_size": 3.1, "mean_absolute_difference_in_changes_between_members_as_percent_of_their_mean_size": 13.3}, "CCSD(T) on a cluster against r²SCAN+rVV10": {"on_each_member's_sign": {"agree": 2, "disagree": 0}, "on_each_pair's_order": {"agree": 1, "disagree": 0}, "mean_difference": 0.095, "mean_absolute_difference_as_percent_of_the_mean_size": 5.9, "mean_absolute_difference_in_changes_between_members_as_percent_of_their_mean_size": 16.7}, "RPBE against r²SCAN+rVV10": {"on_each_member's_sign": {"agree": 2, "disagree": 0}, "on_each_pair's_order": {"agree": 1, "disagree": 0}, "mean_difference": 0.61, "mean_absolute_difference_as_percent_of_the_mean_size": 37.9, "mean_absolute_difference_in_changes_between_members_as_percent_of_their_mean_size": 53.3}}}, {"quantity": "the saddle's energy from the gas, in eV", "methods_and_checks": ["A model of a step in thermal atomic layer etching. Materials and reagents are varied systematically, so this pair needn't be a known or workable etch. A star marks what is bound to the surface. Each gas is the one written molecule, though some would condense or form dimers, as those of Al and Ga do strongly. Plane-wave PAW DFT on slabs in the DFT code, with no zero-point terms. A learned potential proposed the structures, r²SCAN+rVV10 converged them, and any other method is a single point on those. This sort missed our check against the temperatures at which chlorosilanes begin to exchange Cl for F on fluoride powders, which tests only an order. Over 14 cases, the path's highest point over the free reagent in r²SCAN+rVV10 put 16 of 22 like pairs (73%) in the measured order, where the mark was 75% and chance gives 50%. No other reagent or sort of surface was tested. Si(CH₃)₄, which doesn't react, lay above SiCl₄ on 5 of the 5 fluorides that have both values, where the mark was 5 of 6. No single step's measured barrier was found. RPBE has no dispersion term, so can put a state that dispersion binds, as it does a large adsorbed molecule, far too high. The methods' agreement is therefore also counted without it. A value “on a cluster” is a hybrid's on the slab, corrected to the named method on a cluster that is cut from it, and so isn't independent of that hybrid's. A search with twice the effort and another seed led DFT to a highest saddle or a product over 0.1 eV lower in 8 of 28 repeated cases (by up to 1.19 eV), and to another sort of outcome in 3. On bare oxides alone, it found a lower one in 4 of 7. "], "members": [{"member": "Al", "note": "F* + Al(CH₃)₃ → CH₃* + AlF(CH₃)₂. Al goes to a terminal F of the same Si atom. The Al–F bond is already made at the path's start, and its forming may have a barrier. Its own record lists a doubt.", "r²SCAN+rVV10": 0.74, "CCSD(T) on a cluster": 0.79, "HSE06-D3(BJ)": 0.74, "rev-vdW-DF2": 0.84, "RPBE": 1.99, "ωB97M-V": 0.75}, {"member": "In", "note": "F* + In(CH₃)₃ → CH₃* + InF(CH₃)₂. In goes to a terminal F of the same Si atom. The In–F bond is already made at the path's start, and its forming may have a barrier. Its own record lists a doubt.", "r²SCAN+rVV10": 1.17, "CCSD(T) on a cluster": 1.29, "HSE06-D3(BJ)": 1.23, "rev-vdW-DF2": 1.3, "RPBE": 2.45, "ωB97M-V": 1.23}], "agreement": {"margin": 0.03, "all methods but CCSD(T) on a cluster and RPBE": {"on_each_member's_sign": {"agree": 2, "disagree": 0}, "on_each_pair's_order": {"agree": 1, "disagree": 0}}, "all methods": {"on_each_member's_sign": {"agree": 2, "disagree": 0}, "on_each_pair's_order": {"agree": 1, "disagree": 0}}, "HSE06-D3(BJ) against r²SCAN+rVV10": {"on_each_member's_sign": {"agree": 2, "disagree": 0}, "on_each_pair's_order": {"agree": 1, "disagree": 0}, "mean_difference": 0.03, "mean_absolute_difference_as_percent_of_the_mean_size": 3.1, "mean_absolute_difference_in_changes_between_members_as_percent_of_their_mean_size": 14.0}, "rev-vdW-DF2 against r²SCAN+rVV10": {"on_each_member's_sign": {"agree": 2, "disagree": 0}, "on_each_pair's_order": {"agree": 1, "disagree": 0}, "mean_difference": 0.115, "mean_absolute_difference_as_percent_of_the_mean_size": 12.0, "mean_absolute_difference_in_changes_between_members_as_percent_of_their_mean_size": 7.0}, "ωB97M-V against r²SCAN+rVV10": {"on_each_member's_sign": {"agree": 2, "disagree": 0}, "on_each_pair's_order": {"agree": 1, "disagree": 0}, "mean_difference": 0.035, "mean_absolute_difference_as_percent_of_the_mean_size": 3.7, "mean_absolute_difference_in_changes_between_members_as_percent_of_their_mean_size": 11.6}, "CCSD(T) on a cluster against r²SCAN+rVV10": {"on_each_member's_sign": {"agree": 2, "disagree": 0}, "on_each_pair's_order": {"agree": 1, "disagree": 0}, "mean_difference": 0.085, "mean_absolute_difference_as_percent_of_the_mean_size": 8.9, "mean_absolute_difference_in_changes_between_members_as_percent_of_their_mean_size": 16.3}, "RPBE against r²SCAN+rVV10": {"on_each_member's_sign": {"agree": 2, "disagree": 0}, "on_each_pair's_order": {"agree": 1, "disagree": 0}, "mean_difference": 1.27, "mean_absolute_difference_as_percent_of_the_mean_size": 132.5, "mean_absolute_difference_in_changes_between_members_as_percent_of_their_mean_size": 7.0}}}, {"quantity": "the adsorption energy, in eV", "methods_and_checks": ["A model of a step in thermal atomic layer etching. Materials and reagents are varied systematically, so this pair needn't be a known or workable etch. A star marks what is bound to the surface. Each gas is the one written molecule, though some would condense or form dimers, as those of Al and Ga do strongly. Plane-wave PAW DFT on slabs in the DFT code, with no zero-point terms. A learned potential proposed the structures, r²SCAN+rVV10 converged them, and any other method is a single point on those. This sort missed our check against the temperatures at which chlorosilanes begin to exchange Cl for F on fluoride powders, which tests only an order. Over 14 cases, the path's highest point over the free reagent in r²SCAN+rVV10 put 16 of 22 like pairs (73%) in the measured order, where the mark was 75% and chance gives 50%. No other reagent or sort of surface was tested. Si(CH₃)₄, which doesn't react, lay above SiCl₄ on 5 of the 5 fluorides that have both values, where the mark was 5 of 6. No single step's measured barrier was found. RPBE has no dispersion term, so can put a state that dispersion binds, as it does a large adsorbed molecule, far too high. The methods' agreement is therefore also counted without it. A value “on a cluster” is a hybrid's on the slab, corrected to the named method on a cluster that is cut from it, and so isn't independent of that hybrid's. A search with twice the effort and another seed led DFT to a highest saddle or a product over 0.1 eV lower in 8 of 28 repeated cases (by up to 1.19 eV), and to another sort of outcome in 3. On bare oxides alone, it found a lower one in 4 of 7. "], "members": [{"member": "Al", "note": "F* + Al(CH₃)₃ → CH₃* + AlF(CH₃)₂. The gas is bound as an adduct, by its Al to the surface's F. Its own record lists a doubt.", "r²SCAN+rVV10": -0.73, "CCSD(T) on a cluster": -0.74, "HSE06-D3(BJ)": -0.76, "rev-vdW-DF2": -0.59, "RPBE": 0.17, "ωB97M-V": -0.74}, {"member": "In", "note": "F* + In(CH₃)₃ → CH₃* + InF(CH₃)₂. The gas is bound as an adduct, by its In to the surface's F. Its own record lists a doubt.", "r²SCAN+rVV10": -0.58, "CCSD(T) on a cluster": -0.59, "HSE06-D3(BJ)": -0.64, "rev-vdW-DF2": -0.46, "RPBE": 0.2, "ωB97M-V": -0.6}], "agreement": {"margin": 0.03, "all methods but CCSD(T) on a cluster and RPBE": {"on_each_member's_sign": {"agree": 2, "disagree": 0}, "on_each_pair's_order": {"agree": 1, "disagree": 0}}, "all methods": {"on_each_member's_sign": {"agree": 0, "disagree": 2}, "on_each_pair's_order": {"agree": 0, "disagree": 0, "too_close_to_tell": 1}}, "HSE06-D3(BJ) against r²SCAN+rVV10": {"on_each_member's_sign": {"agree": 2, "disagree": 0}, "on_each_pair's_order": {"agree": 1, "disagree": 0}, "mean_difference": -0.045, "mean_absolute_difference_as_percent_of_the_mean_size": 6.9, "mean_absolute_difference_in_changes_between_members_as_percent_of_their_mean_size": 20.0}, "rev-vdW-DF2 against r²SCAN+rVV10": {"on_each_member's_sign": {"agree": 2, "disagree": 0}, "on_each_pair's_order": {"agree": 1, "disagree": 0}, "mean_difference": 0.13, "mean_absolute_difference_as_percent_of_the_mean_size": 19.8, "mean_absolute_difference_in_changes_between_members_as_percent_of_their_mean_size": 13.3}, "ωB97M-V against r²SCAN+rVV10": {"on_each_member's_sign": {"agree": 2, "disagree": 0}, "on_each_pair's_order": {"agree": 1, "disagree": 0}, "mean_difference": -0.015, "mean_absolute_difference_as_percent_of_the_mean_size": 2.3, "mean_absolute_difference_in_changes_between_members_as_percent_of_their_mean_size": 6.7}, "CCSD(T) on a cluster against r²SCAN+rVV10": {"on_each_member's_sign": {"agree": 2, "disagree": 0}, "on_each_pair's_order": {"agree": 1, "disagree": 0}, "mean_difference": -0.01, "mean_absolute_difference_as_percent_of_the_mean_size": 1.5, "mean_absolute_difference_in_changes_between_members_as_percent_of_their_mean_size": 0.0}, "RPBE against r²SCAN+rVV10": {"on_each_member's_sign": {"agree": 0, "disagree": 2}, "on_each_pair's_order": {"agree": 0, "disagree": 0, "too_close_to_tell": 1}, "mean_difference": 0.84, "mean_absolute_difference_as_percent_of_the_mean_size": 128.2, "mean_absolute_difference_in_changes_between_members_as_percent_of_their_mean_size": 80.0}}}, {"quantity": "the reaction energy, in eV", "methods_and_checks": ["A model of a step in thermal atomic layer etching. Materials and reagents are varied systematically, so this pair needn't be a known or workable etch. A star marks what is bound to the surface. Each gas is the one written molecule, though some would condense or form dimers, as those of Al and Ga do strongly. Plane-wave PAW DFT on slabs in the DFT code, with no zero-point terms. A learned potential proposed the structures, r²SCAN+rVV10 converged them, and any other method is a single point on those. This sort missed our check against the temperatures at which chlorosilanes begin to exchange Cl for F on fluoride powders, which tests only an order. Over 14 cases, the path's highest point over the free reagent in r²SCAN+rVV10 put 16 of 22 like pairs (73%) in the measured order, where the mark was 75% and chance gives 50%. No other reagent or sort of surface was tested. Si(CH₃)₄, which doesn't react, lay above SiCl₄ on 5 of the 5 fluorides that have both values, where the mark was 5 of 6. No single step's measured barrier was found. RPBE has no dispersion term, so can put a state that dispersion binds, as it does a large adsorbed molecule, far too high. The methods' agreement is therefore also counted without it. A value “on a cluster” is a hybrid's on the slab, corrected to the named method on a cluster that is cut from it, and so isn't independent of that hybrid's. A search with twice the effort and another seed led DFT to a highest saddle or a product over 0.1 eV lower in 8 of 28 repeated cases (by up to 1.19 eV), and to another sort of outcome in 3. On bare oxides alone, it found a lower one in 4 of 7. "], "members": [{"member": "Al", "note": "F* + Al(CH₃)₃ → CH₃* + AlF(CH₃)₂. Its own record lists a doubt.", "r²SCAN+rVV10": -0.38, "CCSD(T) on a cluster": -0.44, "HSE06-D3(BJ)": -0.46, "rev-vdW-DF2": -0.46, "RPBE": -0.29, "ωB97M-V": -0.43}, {"member": "In", "note": "F* + In(CH₃)₃ → CH₃* + InF(CH₃)₂. Its own record lists a doubt.", "r²SCAN+rVV10": 0.41, "CCSD(T) on a cluster": 0.48, "HSE06-D3(BJ)": 0.37, "rev-vdW-DF2": 0.3, "RPBE": 0.44, "ωB97M-V": 0.43}], "agreement": {"margin": 0.03, "all methods but CCSD(T) on a cluster and RPBE": {"on_each_member's_sign": {"agree": 2, "disagree": 0}, "on_each_pair's_order": {"agree": 1, "disagree": 0}}, "all methods": {"on_each_member's_sign": {"agree": 2, "disagree": 0}, "on_each_pair's_order": {"agree": 1, "disagree": 0}}, "HSE06-D3(BJ) against r²SCAN+rVV10": {"on_each_member's_sign": {"agree": 2, "disagree": 0}, "on_each_pair's_order": {"agree": 1, "disagree": 0}, "mean_difference": -0.06, "mean_absolute_difference_as_percent_of_the_mean_size": 15.2, "mean_absolute_difference_in_changes_between_members_as_percent_of_their_mean_size": 5.1}, "rev-vdW-DF2 against r²SCAN+rVV10": {"on_each_member's_sign": {"agree": 2, "disagree": 0}, "on_each_pair's_order": {"agree": 1, "disagree": 0}, "mean_difference": -0.095, "mean_absolute_difference_as_percent_of_the_mean_size": 24.1, "mean_absolute_difference_in_changes_between_members_as_percent_of_their_mean_size": 3.8}, "ωB97M-V against r²SCAN+rVV10": {"on_each_member's_sign": {"agree": 2, "disagree": 0}, "on_each_pair's_order": {"agree": 1, "disagree": 0}, "mean_difference": -0.015, "mean_absolute_difference_as_percent_of_the_mean_size": 8.9, "mean_absolute_difference_in_changes_between_members_as_percent_of_their_mean_size": 8.9}, "CCSD(T) on a cluster against r²SCAN+rVV10": {"on_each_member's_sign": {"agree": 2, "disagree": 0}, "on_each_pair's_order": {"agree": 1, "disagree": 0}, "mean_difference": 0.005, "mean_absolute_difference_as_percent_of_the_mean_size": 16.5, "mean_absolute_difference_in_changes_between_members_as_percent_of_their_mean_size": 16.5}, "RPBE against r²SCAN+rVV10": {"on_each_member's_sign": {"agree": 2, "disagree": 0}, "on_each_pair's_order": {"agree": 1, "disagree": 0}, "mean_difference": 0.06, "mean_absolute_difference_as_percent_of_the_mean_size": 15.2, "mean_absolute_difference_in_changes_between_members_as_percent_of_their_mean_size": 7.6}}}]}